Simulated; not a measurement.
{"formula": "Mg8AgZn2", "space_group": "C2/m", "property": "surface energy and work function", "of": {"face": "(0 1 0)", "termination": "Mg8AgZn2, with Mg8AgZn2 at 2.30 Å beneath it as cut"}, "method": {"name": "r²SCAN on a slab", "program": "dft", "known_error": "In our r²SCAN tests, work functions were 0.2 eV too low on average and up to 0.7 (37 faces of 16 crystals), and five elements' mean surface energies within 21% of measurement; compounds' are untested."}, "notes": ["The surface stress is rough: in our test on one face of a metal, it went from 0.8 to 1.9 N/m with the mesh and the thickness.", "The slab is bare and stoichiometric. A learned potential (PET-OMat) chose its cut and starting positions, from which r²SCAN relaxed it. A reconstruction may have been missed, and no other thickness was tried."], "structure": {"cell": {"a": 15.332, "b": 4.604, "c": 6.806, "beta": 114.16}, "sites": [["Mg", "4i", 0.1041, 0, 0.4474], ["Mg", "4i", 0.1689, 0, 0.9287], ["Mg", "4i", 0.3185, 0, 0.7443], ["Mg", "4i", 0.4763, 0, 0.2357], ["Ag", "2a", 0, 0, 0], ["Zn", "4i", 0.3151, 0, 0.3303]], "relaxed_in": "r²SCAN", "starting_structure": "a calculated one from the Alexandria database", "slab": {"atoms": 55, "thickness_A": 11.5, "surface_cell": {"a": 6.81, "b": 14.0, "gamma": 87.8}}}, "values": {"surface_energy_J_per_m2": 0.8, "work_function_eV": 3.89, "tensile_surface_stress_averaged_over_directions_N_per_m": 0.9, "outer_atoms_move_out_from_slab_middle_A": {"Mg": {"least": -0.14, "greatest": 0.21}, "Ag": -0.29, "Zn": -0.03}}, "ground_state": {"method": "r²SCAN", "program": "dft", "energy_above_hull_meV_per_atom": 34, "magnetic_order": "none"}, "notes_on_the_results": {"notes": ["The cut breaks 18.9 Mg–Mg (2.98 to 3.23 Å), 12.6 Mg–Zn (2.75 to 2.98 Å) and 8.4 Mg–Ag (2.91 to 3.48 Å) bonds per nm², for the two new faces together."]}, "run_times": {"this_property": ["The learned potential PET-OMat, first guess at the structure, which DFT may not use (11 atoms): 9 s on 4 vCPUs (AMD EPYC).", "The learned potential PET-OMat, screening and relaxations of candidate slabs, 3 runs (at most 112 atoms): from 2.4 min (1 face) to 10 min (16 faces) on 16 vCPUs (AMD EPYC), summing to 15 min.", "r²SCAN relaxation in a fixed cell, 5 runs (cell with vacuum): from 32 s (22 atoms, 48 k-points, 4 steps) to 3.7 min (44 atoms, 24 k-points, 4 steps) on 16 vCPUs, summing to 8.1 min.", "r²SCAN single point, 9 runs: from 19 s (11 atoms, 960 k-points) to 2.1 min (11 atoms, 1,092 k-points) on 16 vCPUs, summing to 11 min.", "Together these used 9.1 vCPU-hours.", "These runs were for 5 cuts of its faces together."]}}